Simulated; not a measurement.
{"material": "amorphous P₁₀Se₇₇S₁₃", "family": "infrared chalcogenide glasses", "design": {"base": "Se", "second": "P", "second_percent": 10, "third": "S", "third_percent": 13, "fourth": null, "fourth_percent": 0}, "nominal_atomic_percent": {"P": 10.0, "S": 13.0, "Se": 77.0}, "method": "One cell of this glass, which learned potentials quenched from the melt and DFT then relaxed. One cell's values scatter about the glass's. The melts were cooled under a load, which was chosen to bring six trial glasses near their measured densities. So fast a quench leaves more disorder than a real glass has, and the composition may really crystallise or unmix. VASP then calculated the cells in r²SCAN+rVV10 at one k-point, without spin. A learned potential proposes how the ions follow a strain or a field, and directions in which it slides are pinned. That can leave one cell's modulus a fifth too high. The moduli are Voigt's averages, an upper bound. Neighbours are counted within 0.4 Å of the sum of their covalent radii but not across four-membered rings, and their means are over the atoms. The mean bond length averages each kind of bond's median. The formation energy is from the elements' crystals and molecules, with no correction. The electrons' responses are plain r²SCAN's. The spectrum is of independent electrons on a finer mesh, with the empty bands raised by HSE06's shift. Tauc's line is fitted where α is 100,000 to 400,000 per cm. The index is at 1550 nm, from that spectrum alone. The index leaves out the defects' absorption, below the Tauc gap or under 0.25 eV in r²SCAN. A nearly gapless cell's index can be a fifth from the others'.", "check_against_measurements": {"summary": "Against measurements on chalcogenide films and glasses, this method's mean error, and its root-mean-square error in a change, were: density 3% low and 4% (32 cases, and 1 with no value); Young's modulus 14% low and 20% (32 cases); index 7% high and 11% (18 cases); dielectric constant κ 4% high and 24% (8 cases, and 2 with no value); Tauc gap 22% low and 29% (27 cases). Over amorphous materials of all sorts, they were 1% high and 2% for 50 bond lengths, and 1% high and 13% for 53 coordination numbers. Between like materials the Tauc gap did no better than predicting no change. There were too few cases to judge dielectric constant κ. No formation energy or thermal conductivity was compared.", "properties": {"density": {"bar": "met", "least_change_taken_as_resolved": "10%"}, "Young's modulus": {"bar": "missed, with an error in a change of 20%, against a bar of 13% and 44% for predicting no change", "least_change_taken_as_resolved": "22%"}, "refractive index": {"bar": "missed, with an error in a change of 11%, against a bar of 3.5% and 22% for predicting no change", "least_change_taken_as_resolved": "13%"}, "mean bond length": {"bar": "missed, with an error in a change of 2.7% among films, against a bar of 2% and 22% for predicting no change", "least_change_taken_as_resolved": "4%"}, "mean coordination number": {"bar": "missed, with an error in a change of 13% (15% among films), against a bar of 10% and 69% for predicting no change", "least_change_taken_as_resolved": "17%"}}, "failed": {"Tauc gap, between like materials": "an error in a change of 29%, against a bar of 9% and 24% for predicting no change"}}, "atoms_in_the_cell": {"P": 10, "S": 13, "Se": 77}, "density_g_per_cm3": 3.759, "youngs_modulus_gpa": 12.687, "mean_coordination": 2.1, "mean_bond_length_angstrom": 2.301, "formation_energy_ev_per_atom": 0.072, "bulk_modulus_gpa": 9.9, "shear_modulus_gpa": 4.931, "failures": [], "structure_from_the_learned_potential": {"cubic_cell_side_angstrom": 14.339, "positions_angstrom": {"P": [[7.349, 12.07, 7.804], [12.719, 8.381, 12.09], [0.934, 14.18, 5.07], [9.303, 3.183, 2.565], [11.828, 13.997, 6.056], [5.989, 9.7, 1.192], [11.973, 3.044, 5.923], [9.593, 12.164, 7.702], [6.04, 11.038, 11.037], [2.748, 10.758, 0.511]], "S": [[7.541, 3.347, 3.363], [12.882, 1.358, 6.792], [2.546, 13.502, 8.57], [13.396, 1.931, 0.706], [1.244, 11.539, 1.841], [13.827, 11.295, 0.845], [5.566, 3.241, 6.003], [5.934, 1.218, 0.124], [4.736, 0.88, 1.694], [0.43, 12.307, 6.045], [1.773, 1.101, 13.012], [0.698, 9.237, 7.615], [10.377, 10.79, 6.579]], "Se": [[12.31, 7.214, 10.157], [9.878, 3.078, 6.209], [12.952, 4.662, 7.137], [0.43, 0.399, 1.408], [12.546, 1.428, 10.556], [3.544, 7.353, 12.307], [4.243, 6.545, 2.475], [3.837, 12.605, 14.029], [2.735, 13.221, 4.036], [9.006, 6.599, 2.061], [10.412, 11.702, 3.018], [7.957, 0.188, 0.331], [3.577, 5.102, 9.564], [11.199, 7.476, 13.536], [2.829, 7.238, 10.077], [6.595, 3.545, 7.858], [6.676, 11.219, 5.815], [13.097, 4.566, 12.182], [10.247, 12.568, 9.832], [9.068, 10.378, 1.729], [6.76, 13.053, 11.653], [3.8, 10.812, 10.57], [1.193, 4.245, 2.185], [2.394, 2.626, 3.494], [13.266, 12.719, 7.577], [0.835, 4.136, 6.559], [9.716, 5.009, 8.729], [3.402, 4.111, 14.154], [3.453, 11.461, 8.366], [7.206, 10.306, 9.219], [6.576, 9.403, 12.271], [4.634, 2.822, 2.927], [8.112, 5.354, 0.173], [12.103, 10.204, 3.763], [4.364, 14.082, 5.6], [2.212, 7.689, 2.941], [9.829, 0.012, 7.127], [13.701, 13.936, 3.385], [13.12, 8.348, 6.826], [6.747, 5.869, 10.705], [9.033, 6.441, 10.407], [12.413, 5.534, 14.144], [5.297, 2.245, 9.428], [14.145, 5.236, 3.755], [10.467, 1.403, 2.963], [2.464, 13.505, 12.274], [5.217, 7.617, 0.63], [6.308, 13.267, 4.686], [2.656, 9.246, 4.6], [2.248, 8.076, 6.662], [4.134, 4.949, 5.7], [2.008, 5.912, 13.384], [1.633, 3.862, 10.095], [10.618, 5.118, 2.933], [9.379, 3.41, 0.266], [12.641, 3.243, 3.722], [9.065, 6.043, 6.56], [5.862, 7.716, 7.528], [3.567, 2.431, 12.576], [11.714, 8.912, 8.579], [7.091, 2.16, 10.908], [11.653, 0.758, 14.272], [7.526, 12.377, 13.891], [0.382, 8.573, 12.726], [12.149, 10.532, 11.998], [8.169, 8.086, 7.06], [4.269, 10.754, 2.253], [12.494, 14.087, 12.364], [1.469, 2.565, 8.185], [0.746, 13.304, 9.692], [7.253, 9.44, 3.046], [9.957, 10.545, 11.026], [6.617, 4.076, 12.196], [5.401, 6.87, 5.377], [11.305, 3.186, 11.288], [6.539, 13.921, 8.443], [12.923, 9.474, 1.698]]}}, "structure_relaxed_by_dft": {"cubic_cell_side_angstrom": 14.434, "positions_angstrom": {"P": [[7.452, 12.075, 7.823], [12.727, 8.656, 12.242], [1.211, 14.369, 5.039], [9.181, 2.613, 3.354], [11.476, 14.375, 5.504], [6.239, 9.244, 1.133], [12.068, 3.104, 6.053], [9.684, 12.291, 7.47], [6.162, 11.237, 11.048], [3.118, 10.871, 0.312]], "S": [[7.473, 1.989, 3.979], [12.905, 1.207, 6.452], [2.29, 13.724, 8.733], [13.306, 1.747, 0.676], [1.685, 11.606, 1.736], [14.332, 11.482, 0.762], [5.454, 3.83, 5.947], [6.034, 1.273, 0.014], [4.729, 1.0, 1.53], [0.824, 12.433, 5.953], [1.849, 1.118, 12.858], [0.937, 9.468, 7.733], [10.467, 10.925, 6.358]], "Se": [[11.97, 7.514, 10.416], [10.047, 3.112, 6.735], [13.186, 4.63, 7.223], [0.545, 0.519, 1.336], [11.961, 1.659, 10.586], [3.455, 7.43, 12.358], [3.965, 6.54, 2.709], [4.097, 12.79, 13.962], [3.072, 13.589, 3.986], [7.585, 5.465, 3.097], [10.457, 11.737, 2.737], [8.017, 0.196, 0.265], [3.607, 5.033, 9.771], [11.26, 7.559, 13.657], [2.899, 7.231, 10.064], [6.697, 3.874, 7.732], [6.562, 11.208, 5.924], [13.021, 4.529, 12.409], [10.458, 12.755, 9.569], [9.245, 10.215, 1.531], [6.978, 13.222, 11.677], [3.943, 10.945, 10.498], [0.988, 4.362, 2.09], [2.464, 2.926, 3.447], [13.591, 12.561, 7.329], [0.894, 4.075, 6.419], [9.715, 5.185, 9.221], [3.282, 4.151, 14.167], [3.377, 11.792, 8.405], [7.413, 10.383, 9.349], [6.413, 9.712, 12.492], [4.682, 2.903, 2.831], [7.823, 4.711, 0.802], [12.301, 10.455, 3.531], [4.706, 14.409, 5.561], [1.963, 7.782, 2.961], [9.659, 0.109, 6.886], [14.193, 13.864, 3.311], [13.635, 8.166, 7.132], [6.606, 5.899, 11.1], [8.81, 6.686, 10.733], [12.556, 5.704, 14.326], [5.449, 2.397, 9.218], [14.085, 5.39, 3.691], [10.89, 0.984, 3.496], [2.728, 13.658, 12.209], [5.15, 7.284, 0.804], [6.538, 13.286, 4.753], [2.384, 9.551, 4.411], [2.564, 8.58, 6.604], [4.09, 5.57, 6.07], [1.914, 5.926, 13.307], [1.566, 3.844, 10.027], [9.688, 4.922, 3.786], [9.432, 2.962, 1.069], [12.543, 3.519, 3.805], [9.23, 5.972, 6.931], [6.213, 8.182, 7.392], [3.633, 2.497, 12.586], [12.024, 8.988, 8.574], [7.246, 2.23, 10.662], [11.814, 0.36, 14.147], [7.593, 12.458, 13.899], [0.317, 8.666, 12.768], [12.095, 10.828, 12.214], [8.551, 8.19, 7.029], [4.727, 10.739, 1.965], [12.708, 14.246, 12.13], [1.56, 2.556, 8.105], [0.319, 13.231, 9.435], [7.572, 9.15, 2.948], [10.067, 10.854, 10.965], [6.781, 3.907, 12.294], [5.397, 7.382, 5.325], [11.041, 3.186, 11.961], [6.65, 13.917, 8.508], [13.273, 9.703, 1.541]]}}, "run_times": ["melt and quench on a learned NEP in LAMMPS, and an anneal on PET-MAD-S 1.6, 6 runs (100 atoms): 872 to 1,520 s each on 4 vCPUs (AMD EPYC).", "r²SCAN+rVV10 relaxation in VASP, 6 runs (100 atoms): 655 to 2,177 s each on 16 vCPUs (AMD EPYC).", "r²SCAN response to a field in VASP, 2 runs (100 atoms): 1,219 to 3,023 s each on 16 vCPUs (AMD EPYC, Intel Xeon).", "r²SCAN+rVV10 force constants in VASP, 2 runs (100 atoms): 894 to 921 s each on 16 vCPUs (AMD EPYC).", "r²SCAN+rVV10 elastic constants in VASP, 6 runs (100 atoms): 582 to 1,234 s each on 16 vCPUs (AMD EPYC, Intel Xeon).", "HSE06 levels in VASP, 4 runs (100 atoms): 105 to 237 s each on 16 vCPUs (AMD EPYC).", "r²SCAN optical spectrum in VASP, 4 runs (100 atoms): 459 to 1,060 s each on 16 vCPUs (AMD EPYC, Intel Xeon).", "r²SCAN response to a field in VASP, with no result, 2 runs: 69 to 10,355 s each on 16 vCPUs (AMD EPYC)."]}